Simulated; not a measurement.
{"formula": "C12H10ClFN2O2", "space_group": "P-1", "property": "relaxed structure and formation energy", "method": {"name": "r²SCAN+rVV10", "program": "dft", "known_error": "On molecular and organic crystals with hydrogen in our tests, none with a Hubbard U, it put 14 formation energies 0.1 eV per atom below their measured enthalpies, and made volumes 5% too small, on average. Its competing phases and elements may have used any of our builds. Put on one zero, their energies agreed within 0.13 meV per atom in nine of ten, but about one magnetic run in fifty ended in another state."}, "notes": ["The hull is built from a list of measured and predicted phases of these elements, in the same method. Most of those were relaxed by a learned potential and then loosely by DFT, which in a few left the potential's cell as it was.", "The formation energy leaves out zero-point energy, which matters with so much hydrogen, and in our tests those of compounds rich in N–H bonds lay 0.06 to 0.19 eV per atom below their measured enthalpies.", "The cohesive energy is relative to free atoms, and not to free molecules.", "An organic compound can lie far above the hull and still keep, since its bonds change only over high barriers.", "The groups are judged by their atoms' distances, and leave out bonds to metals.", "A label such as C1 counts that element's sites, in the structure's order.", "The formation energy is relative to graphite, H₂ molecules, O₂ molecules, N₂ molecules, Cl₂ molecules and F₂ molecules.", "Our list of phases has no other structure of this formula, so none was compared.", "In a crystal of molecules, the gap in r²SCAN+rVV10 was typically 35 to 45% narrower than by G₀W₀ in our tests."], "values": {"formation_energy_eV_per_atom": -0.271, "energy_above_hull_meV_per_atom": 279, "cohesive_energy_eV_per_atom": 5.03, "band_gap_eV": 3.03, "gap_is_direct": false, "least_direct_gap_eV": 3.11, "density_g_per_cm3": 1.59, "volume_Å3_per_atom": 10.01, "magnetic_order": "none", "covalent_groups_of_non_metals_per_formula_unit": {"C12H8ClFN2O": 1, "H2O": 1}, "dimensions_of_bonding": 0, "is_polar": false, "nearest_neighbours_Å": {"H–O": 0.98, "H–N": 1.03, "C–H": 1.08, "C–O": 1.24, "C–N": 1.32, "C–F": 1.36, "C–C": 1.38, "C–Cl": 1.74}, "neighbours": {"C1, C2, C5, C7, C11 and C12": "1 H at 1.08 Å and 2 C at 1.38 to 1.40 Å (C–C–C 118 to 121°)", "C3": "1 F at 1.36 Å and 2 C at 1.38 Å", "C4": "2 C at 1.40 Å and 1 N at 1.40 Å", "C6": "1 H at 1.08 Å, 1 N at 1.34 Å and 1 C at 1.38 Å (N–C–C 123°)", "C8": "1 N at 1.32 Å, 1 C at 1.40 Å (N–C–C 124°) and 1 Cl at 1.74 Å", "C9": "3 C (1 at 1.39, 1 at 1.40 and 1 at 1.49 Å)", "C10": "1 O at 1.24 Å, 1 N at 1.35 Å and 1 C at 1.49 Å", "H1": "1 N at 1.03 Å, facing 1 O at 1.77 Å (N–H···O 177°)", "H2, H3, H5, H6, H7, H9 and H10": "1 C at 1.08 Å", "H4": "1 O at 0.98 Å, facing 1 N at 1.88 Å (O–H···N 166°)", "H8": "1 O at 0.98 Å, facing 1 O at 1.77 Å (O–H···O 164°)", "O1": "2 H at 0.98 Å (107° apart)", "O2": "1 C at 1.24 Å", "N1": "1 H at 1.03 Å and 2 C at 1.35 and 1.40 Å (C–N–C 128°)", "N2": "2 C at 1.32 and 1.34 Å (118° apart)", "Cl": "1 C at 1.74 Å", "F": "1 C at 1.36 Å"}, "lowest_mixture_of_other_formulas": [{"formula": "C", "share_of_atoms": 0.411}, {"formula": "NH4Cl", "space_group": "P-43m", "share_of_atoms": 0.214, "formation_energy_eV_per_atom": -0.706, "structure_is_from": "the Materials Project"}, {"formula": "NH4HCO3", "space_group": "Pccn", "share_of_atoms": 0.179, "formation_energy_eV_per_atom": -0.965, "structure_is_from": "the Materials Project"}, {"formula": "NH4HF2", "space_group": "Pmna", "share_of_atoms": 0.143, "formation_energy_eV_per_atom": -1.183, "structure_is_from": "the Materials Project"}, {"formula": "H2O", "space_group": "R-3", "share_of_atoms": 0.054, "formation_energy_eV_per_atom": -1.067, "structure_is_from": "the Materials Project"}], "energy_above_that_mixture_meV_per_atom": 279}, "structure": {"cell": {"a": 6.659, "b": 7.843, "c": 11.68, "alpha": 83.31, "beta": 83.21, "gamma": 68.18}, "sites": [["C", "2i", -0.001, 0.2333, 0.4791], ["C", "2i", 0.0048, 0.3589, 0.3862], ["C", "2i", 0.1742, 0.1635, 0.5457], ["C", "2i", 0.1844, 0.4126, 0.3607], ["C", "2i", 0.2429, 0.7346, 0.9095], ["C", "2i", 0.2486, 0.9104, 0.8968], ["C", "2i", 0.2549, 0.6448, 0.0193], ["C", "2i", 0.2741, 0.9106, 0.0897], ["C", "2i", 0.2758, 0.731, 0.1128], ["C", "2i", 0.3153, 0.6258, 0.2283], ["C", "2i", 0.3529, 0.215, 0.5239], ["C", "2i", 0.3589, 0.3402, 0.4304], ["H", "2i", 0.0425, 0.575, 0.2169], ["H", "2i", 0.1326, 0.5813, 0.666], ["H", "2i", 0.1396, 0.8083, 0.4993], ["H", "2i", 0.2215, 0.236, 0.9152], ["H", "2i", 0.228, 0.6695, 0.836], ["H", "2i", 0.2406, 0.9869, 0.813], ["H", "2i", 0.2502, 0.5072, 0.0321], ["H", "2i", 0.3218, 0.3365, 0.8123], ["H", "2i", 0.4837, 0.1605, 0.5806], ["H", "2i", 0.4954, 0.3847, 0.4128], ["O", "2i", 0.1896, 0.3482, 0.8627], ["O", "2i", 0.4711, 0.6163, 0.2804], ["N", "2i", 0.1766, 0.5383, 0.2639], ["N", "2i", 0.2602, 0.9985, 0.9858], ["Cl", "2i", 0.275, 0.0371, 0.202], ["F", "2i", 0.1689, 0.0403, 0.6365]], "relaxed_in": "r²SCAN+rVV10", "before_relaxation": {"source": "a measured one from the Crystallography Open Database", "space_group": "P-1", "cell": {"a": 6.803, "b": 8.13, "c": 11.536, "alpha": 84.03, "beta": 84.3, "gamma": 69.57}, "sites": [["C", "2i", 0.007, 0.2461, 0.4689], ["C", "2i", 0.0108, 0.3715, 0.3784], ["C", "2i", 0.1789, 0.1759, 0.5336], ["C", "2i", 0.1875, 0.4219, 0.3544], ["C", "2i", 0.24, 0.7458, 0.9009], ["C", "2i", 0.2432, 0.9155, 0.8928], ["C", "2i", 0.2568, 0.6539, 0.0095], ["C", "2i", 0.2752, 0.9063, 0.0882], ["C", "2i", 0.2785, 0.7329, 0.1068], ["C", "2i", 0.3196, 0.6272, 0.222], ["C", "2i", 0.3533, 0.2245, 0.5136], ["C", "2i", 0.3583, 0.3489, 0.4223], ["H", "2i", 0.0606, 0.5839, 0.2159], ["H", "2i", 0.1073, 0.5768, 0.6673], ["H", "2i", 0.112, 0.7902, 0.5145], ["H", "2i", 0.2202, 0.2401, 0.9208], ["H", "2i", 0.2267, 0.6935, 0.8336], ["H", "2i", 0.2353, 0.9775, 0.818], ["H", "2i", 0.2534, 0.5374, 0.0177], ["H", "2i", 0.2942, 0.3542, 0.8311], ["H", "2i", 0.4689, 0.174, 0.5612], ["H", "2i", 0.4784, 0.3839, 0.4066], ["O", "2i", 0.1873, 0.3434, 0.869], ["O", "2i", 0.4775, 0.6115, 0.2727], ["N", "2i", 0.1788, 0.5477, 0.2579], ["N", "2i", 0.2571, 0.9978, 0.9855], ["Cl", "2i", 0.283, 0.0215, 0.2054], ["F", "2i", 0.1761, 0.0517, 0.6228]]}}, "measured": ["Measured at 120 K: a = 6.803 Å, b = 8.130 Å, c = 11.536 Å, α = 84.03°, β = 84.30° and γ = 69.57° (Cuffini et al., Acta Crystallographica B, 2006; COD 2100534). The relaxed volume is 5.5% smaller. In the measured cell, the relaxed fractional coordinates put every atom but H within 0.19 Å of its measured place, and every H within 0.31 Å. A measured place of H is often rough, above all where it was found with X-rays, which hardly see H and put it too near the atom that it is bonded to."], "notes_on_the_results": {"notes": ["DFT reaches this structure both by itself and after a learned potential has taken the relaxation's first steps. No distortion of lower symmetry was looked for, except any that an order of spins or orbitals brings, so the crystal may be unstable against one.", "Its volume ends 6% smaller than in the measured structure from which it began. The calculation leaves out thermal and zero-point expansion.", "The strongest bonds, judged by their lengths, form separate C₁₂H₈ON₂ClF and H₂O groups, and the shortest contact between those is H–O at 1.77 Å. Between atoms other than H it is O–O at 2.73 Å.", "No moments survive from a start with parallel spins.", "The band gap is indirect, from the zone-boundary point k = (0, 0.5, 0.5) to Γ. The least direct gap lies at a point near k = (−0.03, 0.17, 0.12). Here k is in the reciprocal axes of the conventional cell."]}, "run_times": {"relaxation_and_ground_state": ["The learned potential PET-MAD, first guess at the structure, which DFT may not use (56 atoms): 37 s on 4 vCPUs (Intel Xeon).", "r²SCAN+rVV10 single point, 2 runs (56 atoms, 18 k-points, spin-polarised): 14 to 19 s each on 16 vCPUs.", "r²SCAN+rVV10 relaxation, 4 runs (56 atoms): from 6 s (18 k-points, 2 steps) to 81 s (18 k-points, 16 steps) on 16 vCPUs, summing to 2.2 min.", "r²SCAN+rVV10 single point with band energies, 3 runs (56 atoms, 18 k-points): from 13 s (bands at 30 k-points) to 25 s (bands at 109 k-points) on 16 vCPUs (AMD EPYC), summing to 52 s.", "Together these used 60 vCPU-minutes."]}}